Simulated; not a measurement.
{"formula": "Cs2CdSn3Se8", "space_group": "P2_12_12_1", "property": "relaxed structure and ground state", "method": {"name": "optB88-vdW", "program": "VASP 6.6.1", "in_general": "The crystal is relaxed with density functional theory in VASP, a plane-wave PAW code, using optB88-vdW, a nonlocal van der Waals functional, with spin. DFT starts from a learned potential's guess (PET-MAD or PET-OMat) where that lies near the starting structure, and from the starting structure too where the guess goes far. A few collinear magnetic orders are tried wherever a moment survives, and the relaxation keeps the starting symmetry unless such an order lowers it. All this is at 0 K, for perfectly ordered crystals, without zero-point energy, spin–orbit coupling or a Hubbard U. VASP gives the energies, forces and stresses, and our own optimiser moves the atoms and the cell, with the stress corrected for the finite cutoff."}, "structure": {"cell": {"a": 8.011, "b": 12.705, "c": 18.681}, "sites": [["Cs", "4a", 0.2419, 0.1838, 0.1571], ["Cs", "4a", 0.2496, 0.881, 0.0491], ["Cd", "4a", 0.0162, 0.9974, 0.3455], ["Sn", "4a", 0.0069, 0.4794, 0.6532], ["Sn", "4a", 0.2327, 0.4229, 0.9835], ["Sn", "4a", 0.2409, 0.4394, 0.3237], ["Se", "4a", 0.0105, 0.1195, 0.9505], ["Se", "4a", 0.0183, 0.1114, 0.7383], ["Se", "4a", 0.0279, 0.8722, 0.2293], ["Se", "4a", 0.0378, 0.8664, 0.4584], ["Se", "4a", 0.2353, 0.6346, 0.1598], ["Se", "4a", 0.2346, 0.6249, 0.9565], ["Se", "4a", 0.2427, 0.8572, 0.8508], ["Se", "4a", 0.2449, 0.6417, 0.3515]], "relaxed_in": "optB88-vdW", "starting_structure": "a measured one from the Crystallography Open Database", "before_relaxation": {"space_group": "P2_12_12_1", "cell": {"a": 7.934, "b": 12.734, "c": 18.539}, "sites": [["Cs", "4a", 0.2448, 0.1832, 0.1571], ["Cs", "4a", 0.2498, 0.8736, 0.0512], ["Cd", "4a", 0.0209, 0.9972, 0.3468], ["Sn", "4a", 0.01, 0.4796, 0.6529], ["Sn", "4a", 0.2336, 0.427, 0.9847], ["Sn", "4a", 0.2373, 0.4468, 0.3217], ["Se", "4a", 0.0069, 0.115, 0.9499], ["Se", "4a", 0.0128, 0.1049, 0.7381], ["Se", "4a", 0.0255, 0.8781, 0.2302], ["Se", "4a", 0.0344, 0.8698, 0.4599], ["Se", "4a", 0.2333, 0.6292, 0.1587], ["Se", "4a", 0.2357, 0.6217, 0.9516], ["Se", "4a", 0.2375, 0.8613, 0.8516], ["Se", "4a", 0.241, 0.6423, 0.3559]]}}, "values": {"volume_Å3_per_atom": 33.95, "density_g_per_cm3": 4.77, "formation_energy_eV_per_atom": -0.678, "band_gap_eV": 0.94, "least_direct_gap_eV": 0.94, "magnetic_order": "none"}, "measured": ["Measured at an unlisted temperature: a = 7.934 Å, b = 12.734 Å and c = 18.539 Å (Morris et al., Chemistry of Materials, 2013; COD 4001813). The relaxed volume is 1.5% larger. In the measured cell, the relaxed fractional coordinates put every atom within 0.11 Å of its measured place."], "notes_on_the_results": {"notes": ["Relaxed Cs₂CdSn₃Se₈: space group P2_12_12_1, 56 atoms in the primitive cell, 33.95 Å³ per atom, 4.77 g/cm³", "Neighbours: Cs1 has 11 Se at 3.66 to 4.52 Å, 1 Cs at 4.35 Å, 4 Sn at 4.44 to 4.73 Å and 2 Cd at 4.49 and 4.61 Å [1 more Se at 5.17 Å]. Cs2 has 9 Se at 3.69 to 4.13 Å. Cd has 4 Se (2 at 2.67 and 2 at 2.69 Å) [CdSe₄ tetrahedron, angles 95 to 119°]. Sn1, Sn2 and Sn3 have 4 Se at 2.52 to 2.64 Å [SnSe₄ tetrahedron, angles 97 to 118°]. Se1 and Se6 have 2 Sn at 2.60 to 2.63 Å (83 to 99° apart) and 3 Cs at 3.69 to 4.36 Å. Se2 has 2 Sn at 2.59 and 2.64 Å (97° apart) and 3 Cs (1 at 3.94, 1 at 4.00 and 1 at 4.48 Å). Se3 has 1 Sn at 2.52 Å, 1 Cd at 2.69 Å (Sn–Se–Cd 95°) and 3 Cs (1 at 3.81, 1 at 3.86 and 1 at 4.52 Å). Se4 has 1 Sn at 2.53 Å, 1 Cd at 2.69 Å (Sn–Se–Cd 96°) and 3 Cs (1 at 3.88, 1 at 4.01 and 1 at 4.16 Å). Se5 has 1 Sn at 2.53 Å, 1 Cd at 2.67 Å (Sn–Se–Cd 104°) and 1 Cs at 3.75 Å. Se7 has 1 Sn at 2.53 Å, 1 Cd at 2.67 Å (Sn–Se–Cd 98°) and 2 Cs at 3.66 and 3.72 Å. Se8 has 2 Sn at 2.61 and 2.62 Å (83° apart) and 2 Cs at 3.94 and 4.15 Å. The shortest Sn–Sn distance is 3.47 Å and Cd–Sn 3.84 Å.", "Formation energy: −0.678 eV per atom, from bcc Cs (space group Im-3m), hcp Cd (space group P6_3/mmc), grey Sn (space group Fd-3m) and trigonal Se (space group P3_121).", "Magnetism: no moments survive from a start with parallel spins.", "Band gap (optB88-vdW): 0.94 eV, direct, at Γ."]}, "run_times": {"this_calculation": ["The learned potential PET-MAD, first guess at the structure, which DFT may not use (56 atoms): 19 s on 4 vCPUs (AMD EPYC).", "VASP, optB88-vdW single point, 3 runs (56 atoms): from 16 min (4 k-points, spin-polarised, light settings) to 31 min (16 k-points) on 32 vCPUs, summing to 68 min.", "The learned potential PET-OMat, finite-difference Hessian to precondition DFT's relaxation, 2 runs (56 atoms): 22 to 27 s each on 4 vCPUs (AMD EPYC).", "VASP, optB88-vdW relaxation, 2 runs (56 atoms): 43 min (4 k-points, 6 steps) and 51 min (6 k-points, 4 steps) on 32 vCPUs.", "VASP, optB88-vdW single point with band energies (56 atoms, 12 k-points, bands at 58 k-points): 3.1 h on 32 vCPUs (Intel Xeon).", "Together these used 186 vCPU-hours."]}}